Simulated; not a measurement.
{"material": "amorphous SiO₂/largely crystalline HfO₂ with an oxide layer of 50% Sr and 50% Zr, at 10.9×10¹⁴ cations/cm²", "family": "thinner and thicker dipole layers between amorphous silica and largely crystalline hafnia", "design": {"dopant": "Zr", "codopant": "Sr", "share": 50, "cations": 12}, "added_cations_1e14_per_cm2": {"Sr": 5.44, "Zr": 5.44}, "method": "Learned potentials made this structure. NEP89 quenched the two films, and PET-MAD relaxed them, and then, with every mass set to 25 u, melted the middle of the stack at 5000 K, held it at 3200 K for 4.5 ps, cooled it to 1400 K in 9 ps and then to 100 K, and relaxed it. r²SCAN at 500 eV (PAW, Γ point, dipole correction) then relaxed it for up to 12 steps, towards 0.12 eV/Å. Atoms tagged 0 stayed where the potentials put them, and those tagged 2 moved as one body. The undoped stacks' and crystalline oxides' values were calculated beforehand in the DFT code, with the same PAW files. A threshold shift is the vacuum step of a blank, which is the same stack with a layer of HfO₂, less this stack's. The blank's layer has as many cations as this one. What HSE06 adds to the blank is taken from a blank with eight. No cell was tested for whether bonds still join the silica to the hafnia.", "check_against_measurements": "At this dose the method failed its check. With La, Al and Y, mean shifts from the blank were 0.37 V off, where predicting no shift gives 0.29, though the three came out in the measured order. From the stack with no layer, which wasn't the check's zero, they were 0.20 V off. The measured values were interpolated or scaled from other doses, and the other elements and quantities are unchecked at this one. Measured with Sr alone, in other stacks: the most negative of five caps of unknown dose (Kirsch et al., Applied Physics Letters, 2008), whose shifts were 0.25 to 0.6 V in size (Sivasubramani et al., VLSI Symposium 2007). No measured shift was compared for Zr.", "limits": "There is no silicon channel, gate metal or fixed charge, and the layer was put at the interface by hand. The potentials have no explicit long-range electrostatics. PET-MAD's energies favour large dipoles more than r²SCAN's do, so it probably exaggerates differences between layers. The slab's free faces can set its gap. The melt's height is fixed by an assumed volume for each oxide, which the added thickness mostly repeats.", "note": "This is one small glass. Its step scatters from glass to glass by 0.6 to 1.2 V, depending on the layer, so only the mean of many is a prediction. A state's shares are as the DFT code divides it among the atoms, and another division would give other shares.", "zero_of_the_shifts": "The blank only adds HfO₂ to HfO₂, which should shift nothing, yet its vacuum step lies 0.41 ± 0.05 V from that of the stack with no layer, for an unknown cause. So the zero of these shifts is unsure by about that much, and those from the blank were mostly more negative than the measured ones.", "threshold_shift_of_all_cells_V": {"mean": -0.906, "standard_error": 0.074, "cells": 127, "mean_from_the_stack_with_no_layer": -0.501}, "r2SCAN": {"vacuum_step_hafnia_less_silica_eV": -1.366, "slab_gap_eV": 4.294, "highest_filled_state_shares": {"O": 0.94, "Si": 0.02, "Hf": 0.0, "Zr": 0.03, "Sr": 0.01}, "lowest_empty_state_shares": {"O": 0.41, "Si": 0.0, "Hf": 0.51, "Zr": 0.08, "Sr": 0.0}, "threshold_shift_V": -0.086, "largest_force_left_eV_per_angstrom": 0.077, "dopants": {"Sr": {"effective_coordination_number": 5.19, "oxygen_bond_angstrom": 2.528, "share_of_its_oxygens_on_Si": 0.67, "share_of_its_oxygens_on_Hf": 0.33}, "Zr": {"effective_coordination_number": 5.1, "oxygen_bond_angstrom": 2.069, "share_of_its_oxygens_on_Si": 0.47, "share_of_its_oxygens_on_Hf": 0.5}}, "Si_O_Si_bridges": 38, "oxygens_on_one_Si": 20, "O_O_bonds": 0}, "structure_from_the_learned_potentials": {"cell_angstrom": [10.5, 10.5, 30.0], "elements": "O Si O Si O O Si Si O Si O Si O O O O Si O O O O Si Si O O O Si O O O O O Si O O O O Si O O O O Si O O Si Si Si O O O Si O O Si O O O O O O Si Si O O O O O Si Si Si Si O O O O O Hf O Hf O Hf O O O O Hf O O O Hf O O O Hf Hf O O O O O Hf O O O Hf O O O O O Hf Hf Hf Hf Hf Hf O O Hf O O O O Hf Hf O Hf O O Hf O Hf O O O O Hf Hf Hf O O O O O O O Zr O O Sr O O Sr Sr Zr Sr O Sr O O Zr O O O Sr O O O O Zr O Zr Zr", "tags": "110001111000001110101000011001101010100010010100000011001001111111111100121211121111221212211211111221221222122112122122212212122222111122121211111111111111111111111111111111", "positions_angstrom": [[2.739, 2.053, 16.567], [7.303, 4.59, 16.245], [5.775, 4.204, 5.345], [0.482, 7.724, 5.988], [7.397, 4.171, 7.355], [3.174, 3.773, 9.727], [6.884, 1.198, 10.456], [2.202, 3.546, 16.111], [3.23, 2.226, 11.796], [7.151, 4.893, 5.908], [1.87, 5.605, 8.224], [2.647, 4.184, 8.234], [4.549, 8.046, 6.246], [10.038, 4.964, 7.22], [6.852, 2.467, 9.436], [5.448, 6.261, 10.903], [5.708, 7.191, 9.666], [0.224, 9.252, 5.444], [7.238, 7.827, 9.698], [6.677, 8.81, 7.359], [5.018, 4.009, 12.088], [1.114, 0.074, 5.896], [10.056, 5.0, 5.588], [2.691, 8.866, 8.149], [0.391, 0.531, 7.265], [6.479, 8.062, 15.691], [7.186, 1.9, 17.171], [0.072, 7.45, 7.564], [1.223, 1.496, 5.115], [10.127, 5.717, 9.722], [0.285, 1.054, 12.039], [8.544, 4.627, 5.084], [3.141, 9.219, 9.663], [0.797, 4.043, 5.108], [8.164, 1.397, 11.452], [3.434, 2.932, 5.4], [6.961, 10.354, 9.564], [5.918, 7.465, 6.877], [4.088, 4.281, 7.498], [10.306, 6.548, 5.106], [10.192, 8.399, 12.64], [8.363, 1.619, 7.45], [0.286, 5.98, 8.244], [9.991, 3.39, 11.129], [2.669, 10.062, 5.95], [3.569, 3.783, 11.335], [9.507, 0.617, 8.072], [7.537, 9.067, 8.705], [5.611, 6.534, 8.169], [2.092, 7.518, 5.936], [8.942, 9.605, 8.177], [4.738, 3.371, 6.302], [5.618, 1.773, 16.736], [9.904, 1.221, 9.522], [7.131, 2.637, 7.839], [1.788, 3.089, 7.362], [7.876, 4.959, 11.25], [5.706, 2.26, 7.072], [6.842, 6.506, 5.94], [2.459, 4.72, 11.986], [3.569, 0.284, 9.902], [9.722, 1.743, 11.039], [9.457, 7.072, 13.24], [4.519, 8.331, 9.898], [10.078, 5.725, 12.406], [2.015, 8.845, 10.764], [5.594, 1.064, 11.464], [3.513, 10.307, 12.548], [3.953, 0.819, 11.397], [9.445, 4.983, 11.048], [1.808, 2.898, 5.724], [3.081, 8.616, 6.584], [0.906, 10.328, 14.672], [2.058, 9.023, 24.912], [5.486, 9.726, 17.722], [5.558, 9.021, 24.908], [7.199, 8.127, 19.094], [0.35, 6.859, 20.783], [9.164, 5.431, 21.193], [3.809, 2.624, 24.474], [3.782, 8.366, 19.358], [3.833, 1.774, 20.785], [3.84, 0.408, 19.305], [0.398, 8.31, 19.335], [3.811, 4.093, 23.083], [7.311, 4.092, 23.092], [5.473, 4.342, 19.309], [2.067, 6.58, 24.856], [2.016, 0.256, 21.181], [0.308, 4.096, 23.095], [7.308, 2.619, 24.478], [1.558, 7.343, 16.49], [5.533, 0.299, 21.271], [9.058, 6.579, 24.863], [3.791, 6.89, 20.797], [0.306, 1.668, 20.732], [9.121, 0.217, 21.265], [9.015, 7.953, 21.002], [2.061, 7.993, 21.117], [2.062, 3.772, 24.904], [7.312, 1.367, 22.892], [5.53, 9.444, 19.728], [3.817, 6.622, 22.898], [0.301, 1.37, 22.897], [7.816, 3.014, 16.151], [5.561, 5.211, 23.38], [0.306, 9.342, 23.098], [7.311, 6.62, 22.901], [5.965, 4.71, 17.226], [3.807, 9.341, 23.091], [9.056, 3.771, 24.912], [2.099, 9.044, 15.567], [2.093, 4.248, 19.346], [3.81, 7.873, 24.485], [2.05, 9.475, 19.566], [0.308, 7.875, 24.492], [9.058, 5.212, 23.388], [9.002, 2.775, 20.834], [5.56, 1.328, 24.844], [7.309, 7.872, 24.488], [3.807, 1.367, 22.892], [5.692, 2.793, 20.74], [7.311, 9.339, 23.094], [5.56, 6.577, 24.858], [9.133, 9.395, 19.626], [0.307, 2.624, 24.482], [3.796, 3.091, 19.151], [5.56, 10.455, 23.375], [0.311, 6.622, 22.906], [9.056, 9.023, 24.916], [2.057, 10.459, 23.381], [5.556, 3.77, 24.905], [7.273, 6.785, 20.786], [9.248, 8.479, 17.391], [7.428, 2.603, 18.677], [2.045, 2.782, 20.921], [2.057, 1.332, 24.849], [9.057, 10.459, 23.382], [7.338, 1.575, 20.743], [2.062, 5.212, 23.382], [3.884, 5.622, 19.207], [9.055, 1.329, 24.855], [0.33, 3.067, 19.06], [5.521, 5.451, 21.192], [8.598, 5.347, 16.927], [7.997, 0.522, 16.826], [6.698, 4.823, 14.716], [10.17, 6.8, 16.789], [5.595, 7.959, 21.114], [0.705, 3.276, 15.57], [3.142, 6.912, 11.914], [2.001, 5.466, 21.086], [3.931, 9.884, 15.52], [4.369, 6.141, 15.923], [5.474, 8.984, 13.722], [9.12, 4.299, 19.416], [0.159, 1.21, 16.778], [3.212, 4.105, 14.961], [0.978, 3.419, 13.223], [2.297, 8.272, 13.729], [7.372, 0.055, 19.445], [1.218, 9.672, 12.666], [2.205, 4.578, 17.354], [9.825, 6.887, 14.826], [0.133, 5.697, 19.012], [5.08, 2.82, 14.31], [7.845, 7.109, 13.024], [2.117, 9.988, 17.49], [7.328, 5.295, 19.42], [0.154, 0.327, 19.219], [3.959, 0.562, 17.177], [4.959, 6.724, 13.517], [7.257, 9.022, 17.08], [6.418, 5.65, 12.639]]}, "structure_after_r2SCAN": {"cell_angstrom": [10.5, 10.5, 30.0], "elements": "O Si O Si O O Si Si O Si O Si O O O O Si O O O O Si Si O O O Si O O O O O Si O O O O Si O O O O Si O O Si Si Si O O O Si O O Si O O O O O O Si Si O O O O O Si Si Si Si O O O O O Hf O Hf O Hf O O O O Hf O O O Hf O O O Hf Hf O O O O O Hf O O O Hf O O O O O Hf Hf Hf Hf Hf Hf O O Hf O O O O Hf Hf O Hf O O Hf O Hf O O O O Hf Hf Hf O O O O O O O Zr O O Sr O O Sr Sr Zr Sr O Sr O O Zr O O O Sr O O O O Zr O Zr Zr", "tags": "110001111000001110101000011001101010100010010100000011001001111111111100121211121111221212211211111221221222122112122122212212122222111122121211111111111111111111111111111111", "positions_angstrom": [[2.94, 1.577, 16.255], [7.469, 4.236, 15.905], [5.775, 4.204, 5.345], [0.482, 7.724, 5.988], [7.397, 4.171, 7.355], [3.141, 3.692, 9.697], [6.878, 1.192, 10.445], [2.402, 3.064, 15.834], [3.214, 2.112, 11.768], [7.151, 4.893, 5.908], [1.87, 5.605, 8.224], [2.647, 4.184, 8.234], [4.549, 8.046, 6.246], [10.038, 4.964, 7.22], [6.838, 2.456, 9.429], [5.457, 6.207, 10.836], [5.739, 7.183, 9.65], [0.224, 9.252, 5.444], [7.265, 7.817, 9.689], [6.677, 8.81, 7.359], [5.059, 3.851, 11.914], [1.114, 0.074, 5.896], [10.056, 5.0, 5.588], [2.691, 8.866, 8.149], [0.391, 0.531, 7.265], [6.837, 7.751, 15.353], [7.352, 1.518, 16.753], [0.072, 7.45, 7.564], [1.223, 1.496, 5.115], [10.127, 5.699, 9.699], [0.256, 0.994, 12.03], [8.544, 4.627, 5.084], [3.171, 9.201, 9.642], [0.797, 4.043, 5.108], [8.162, 1.388, 11.434], [3.434, 2.932, 5.4], [6.95, 10.34, 9.568], [5.918, 7.465, 6.877], [4.088, 4.281, 7.498], [10.306, 6.548, 5.106], [10.017, 8.357, 12.499], [8.363, 1.619, 7.45], [0.286, 5.98, 8.244], [10.013, 3.335, 11.059], [2.669, 10.062, 5.95], [3.561, 3.66, 11.289], [9.507, 0.617, 8.072], [7.537, 9.067, 8.705], [5.611, 6.534, 8.169], [2.092, 7.518, 5.936], [8.942, 9.605, 8.177], [4.738, 3.371, 6.302], [5.788, 1.31, 16.337], [9.917, 1.188, 9.516], [7.131, 2.637, 7.839], [1.788, 3.089, 7.362], [7.861, 4.83, 11.092], [5.706, 2.26, 7.072], [6.842, 6.506, 5.94], [2.492, 4.626, 11.952], [3.608, 0.255, 9.873], [9.724, 1.702, 11.021], [9.383, 6.98, 13.109], [4.554, 8.323, 9.887], [10.04, 5.644, 12.319], [2.01, 8.803, 10.685], [5.608, 1.038, 11.475], [3.589, 10.161, 12.512], [3.969, 0.718, 11.394], [9.431, 4.906, 10.968], [1.808, 2.898, 5.724], [3.081, 8.616, 6.584], [1.0, 10.025, 14.543], [2.3, 8.569, 24.534], [5.702, 9.284, 17.368], [5.8, 8.567, 24.53], [7.421, 7.68, 18.761], [0.58, 6.391, 20.413], [9.42, 4.965, 20.815], [4.051, 2.17, 24.097], [4.02, 7.9, 18.988], [4.088, 1.309, 20.425], [4.064, -0.059, 18.954], [0.646, 7.838, 18.985], [4.053, 3.639, 22.706], [7.552, 3.638, 22.715], [5.722, 3.883, 18.959], [2.309, 6.126, 24.479], [2.26, -0.196, 20.836], [0.55, 3.642, 22.718], [7.55, 2.165, 24.101], [1.732, 6.844, 16.162], [5.786, -0.16, 20.89], [9.3, 6.125, 24.486], [4.033, 6.433, 20.426], [0.542, 1.231, 20.38], [9.343, -0.219, 20.905], [9.257, 7.492, 20.651], [2.302, 7.528, 20.764], [2.304, 3.318, 24.526], [7.554, 0.913, 22.515], [5.763, 8.974, 19.365], [4.059, 6.168, 22.52], [0.543, 0.916, 22.52], [7.914, 2.65, 15.719], [5.803, 4.757, 23.003], [0.548, 8.888, 22.721], [7.553, 6.166, 22.524], [6.138, 4.308, 16.887], [4.049, 8.888, 22.714], [9.298, 3.317, 24.534], [2.183, 8.617, 15.286], [2.362, 3.769, 19.011], [4.052, 7.419, 24.107], [2.288, 9.016, 19.24], [0.55, 7.421, 24.114], [9.3, 4.758, 23.01], [9.224, 2.32, 20.426], [5.802, 0.874, 24.466], [7.551, 7.418, 24.111], [4.049, 0.913, 22.515], [5.949, 2.33, 20.38], [7.553, 8.885, 22.716], [5.802, 6.124, 24.48], [9.386, 8.937, 19.284], [0.549, 2.17, 24.104], [4.052, 2.627, 18.809], [5.801, 10.001, 22.997], [0.552, 6.168, 22.529], [9.298, 8.569, 24.538], [2.299, 10.005, 23.003], [5.798, 3.316, 24.527], [7.506, 6.346, 20.416], [9.499, 8.173, 17.161], [7.614, 2.193, 18.263], [2.298, 2.315, 20.57], [2.299, 0.878, 24.471], [9.299, 10.005, 23.004], [7.584, 1.112, 20.362], [2.304, 4.758, 23.004], [4.134, 5.171, 18.837], [9.297, 0.875, 24.478], [0.585, 2.63, 18.718], [5.753, 4.994, 20.823], [8.792, 4.924, 16.602], [8.214, 0.179, 16.409], [6.887, 4.536, 14.397], [10.333, 6.432, 16.575], [5.822, 7.504, 20.764], [0.858, 2.881, 15.417], [3.175, 6.793, 11.731], [2.232, 5.005, 20.71], [4.055, 9.3, 15.241], [4.288, 5.709, 15.807], [5.723, 8.666, 13.495], [9.345, 3.853, 19.022], [0.308, 0.799, 16.52], [3.344, 3.65, 14.652], [0.972, 3.353, 13.131], [2.116, 7.982, 13.416], [7.63, -0.387, 19.031], [1.12, 9.52, 12.533], [2.512, 4.13, 17.046], [9.83, 6.762, 14.668], [0.306, 5.276, 18.603], [5.264, 2.444, 14.01], [7.78, 6.99, 12.854], [2.302, 9.522, 17.195], [7.562, 4.85, 19.068], [0.4, -0.128, 18.904], [4.15, 0.056, 16.831], [4.941, 6.466, 13.448], [7.526, 8.705, 16.755], [6.414, 5.44, 12.514]]}, "run_times": ["melt and quench of 2 cells with the learned potential PET-MAD, 64 runs (174 atoms): 2,868 to 5,263 s each on 4 vCPUs (AMD EPYC, Intel Xeon).", "r²SCAN relaxation, 127 runs (174 atoms): 126 to 1,047 s each on 16 vCPUs (AMD EPYC, Intel Xeon).", "HSE06 single point, 4 runs (174 atoms): 421 to 773 s each on 16 vCPUs (AMD EPYC)."]}